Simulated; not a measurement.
{"formula": "LiBi2TaS6", "space_group": "R3", "property": "relaxed structure and formation energy", "method": {"name": "r²SCAN", "program": "dft", "known_error": "On compounds other than oxides and halides in our tests, it missed measured formation enthalpies by 0.06 eV per atom and volumes by 1.6% on average. Its competing phases and elements may have used any of our builds. Put on one zero, their energies agreed within 0.13 meV per atom in nine of ten, but about one magnetic run in fifty ended in another state."}, "notes": ["A learned potential took the relaxation's first steps, and DFT finished it. No distortion of lower symmetry was looked for, except any that an order of spins or orbitals brings, so the crystal may be unstable against one.", "The values with spin–orbit coupling rest on a further run, with no atom moved. All the others leave it out. In our tests on four compounds of Pb, formation energies lay 0.12 eV per atom below measured enthalpies on average without the coupling, and 0.03 below with it.", "The hull is built from a list of measured and predicted phases of these elements, in the same method. Most of those were relaxed by a learned potential and then loosely by DFT, which in a few left the potential's cell as it was.", "In our tests the cohesive energies of 22 transition metals missed by 0.4 eV per atom on average, and a compound carries its elements' errors in proportion.", "Without spin–orbit coupling, which lowers free atoms of Tl, Pb, Bi and Po, the cohesive energy is too high.", "A label such as Bi1 counts that element's sites, in the structure's order.", "Our list of phases has no other structure of this formula, so none was compared.", "Without spin–orbit coupling, the gap in r²SCAN of a compound of Pb, Bi or Po can be far wider than the real one, as it is in PbTe and Bi₂Te₃.", "With spin–orbit coupling a gap in r²SCAN is usually too narrow, so it needn't be nearer the real one than the gap without."], "values": {"formation_energy_eV_per_atom": -0.803, "energy_above_hull_meV_per_atom": 29, "cohesive_energy_eV_per_atom": 3.99, "band_gap_eV": 1.38, "gap_is_direct": false, "least_direct_gap_eV": 1.5, "density_g_per_cm3": 5.66, "volume_Å3_per_atom": 23.4, "magnetic_order": "none", "formation_energy_with_spin_orbit_eV_per_atom": -0.735, "band_gap_with_spin_orbit_eV": 1.14, "least_direct_gap_with_spin_orbit_eV": 1.18, "dimensions_of_bonding": 3, "is_polar": true, "nearest_neighbours_Å": {"Ta–S": 2.36, "Li–S": 2.51, "Bi–S": 2.69}, "neighbours": {"Li": "6 S (3 at 2.51 and 3 at 2.87 Å) [LiS₆ octahedron, uneven bonds, angles 79 to 104°]", "Bi1": "6 S (3 at 2.79 and 3 at 2.81 Å) [BiS₆ octahedron, angles 75 to 108°]", "Bi2": "6 S (3 at 2.69 and 3 at 2.94 Å) [BiS₆ octahedron, angles 78 to 106°]", "Ta": "6 S (3 at 2.36 and 3 at 2.59 Å) [TaS₆ octahedron, angles 81 to 97°]", "S1": "1 Li at 2.51 Å, 1 Ta at 2.59 Å and 2 Bi at 2.69 and 2.79 Å", "S2": "1 Ta at 2.36 Å, 2 Bi at 2.81 and 2.94 Å and 1 Li at 2.87 Å"}, "shortest_distances_of_other_pairs_Å": {"Bi–Ta": 3.56, "Li–Bi": 3.81}, "lowest_mixture_of_other_formulas": [{"formula": "Bi2S3", "space_group": "Pnma", "share_of_atoms": 0.5, "formation_energy_eV_per_atom": -0.427, "structure_is_from": "the Materials Project"}, {"formula": "LiTaS3", "space_group": "C2/m", "share_of_atoms": 0.5, "formation_energy_eV_per_atom": -1.237, "structure_is_from": "our own calculations"}], "energy_above_that_mixture_meV_per_atom": 29}, "structure": {"cell": {"a": 6.785, "c": 17.608}, "sites": [["Li", "3a", 0, 0, 0], ["Bi", "3a", 0, 0, 0.2165], ["Bi", "3a", 0, 0, 0.7127], ["Ta", "3a", 0, 0, 0.5104], ["S", "9b", 0.0309, 0.6333, 0.2738], ["S", "9b", 0.0687, 0.3388, 0.1106]], "relaxed_in": "r²SCAN", "before_relaxation": {"source": "a calculated one from the Alexandria database", "space_group": "R3", "cell": {"a": 6.808, "c": 17.798}, "sites": [["Li", "3a", 0, 0, 0], ["Bi", "3a", 0, 0, 0.2145], ["Bi", "3a", 0, 0, 0.7103], ["Ta", "3a", 0, 0, 0.5093], ["S", "9b", 0.0303, 0.6333, 0.2718], ["S", "9b", 0.067, 0.3394, 0.1094]]}}, "notes_on_the_results": {"notes": ["Through its 6 S, Li shares a face with 1 Bi, edges with 3 Bi, and corners with 3 Bi and 6 Ta. Through its 6 S, Bi1 shares a face with 1 Li, edges with 3 Ta, and corners with 3 Li and 6 Bi (Bi–S–Bi 118 to 125°). Through its 6 S, Bi2 shares a face with 1 Ta, edges with 3 Li, and corners with 6 Bi (Bi–S–Bi 118 to 125°) and 3 Ta. Through its 6 S, Ta shares a face with 1 Bi, edges with 3 Bi, and corners with 6 Li and 3 Bi.", "The formation energy is relative to bcc Li, rhombohedral Bi, bcc Ta and orthorhombic S₈.", "No moments survive from a start with parallel spins.", "The band gap is indirect, from a point near k = (0.33, −0.25, 0.25) to the zone-boundary point k = (0.5, 0, 0.5). The least direct gap lies at a point near k = (0.33, −0.22, 0.13). Here k is in the reciprocal axes of the conventional cell."]}, "run_times": {"relaxation_and_ground_state": ["The learned potential PET-MAD, first guess at the structure, which DFT may not use (10 atoms): 12 s on 4 vCPUs (AMD EPYC).", "r²SCAN single point, 3 runs (10 atoms): from 8 s (3×3×3 k-mesh) to 19 s (196 k-points) on 4 vCPUs (Intel Xeon), summing to 40 s.", "r²SCAN relaxation (10 atoms, 50 k-points, 7 steps): 16 s on 4 vCPUs (Intel Xeon).", "r²SCAN single point with band energies, 3 runs (10 atoms, 50 k-points): from 18 s (bands at 42 k-points) to 32 s (bands at 51 k-points) on 4 vCPUs (Intel Xeon), summing to 71 s.", "r²SCAN+SOC single point with band energies, 2 runs (10 atoms, 3×3×3 k-mesh): 5 s (with a search for the band edges over many further k-points) and 8 s (bands at 11 k-points) on 16 vCPUs.", "Together these used 13 vCPU-minutes."]}}